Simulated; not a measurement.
{"formula": "Si2ON2", "space_group": "Cmc2_1", "property": "relaxed structure and ground state", "method": {"name": "B3LYP", "program": "dft", "in_general": "The crystal is relaxed with density functional theory in a plane-wave PAW code, using B3LYP, a hybrid functional that was fitted to molecules, with a fifth of exact exchange, with spin. DFT starts from a learned potential's guess (PET-MAD or PET-OMat) where that lies near the starting structure, and from the starting structure too where the guess goes far. A few collinear magnetic orders are tried wherever a moment survives, and the relaxation keeps the starting symmetry unless such an order lowers it. All this is at 0 K, for perfectly ordered crystals, without zero-point energy, spin–orbit coupling, a Hubbard U or long-range dispersion forces. Here r²SCAN relaxes each crystal first and searches its magnetic orders. B3LYP then relaxes it again on a coarser k-mesh, and its energy is corrected to the usual mesh by the change that r²SCAN shows between the two. In HSE06, where we tested it, that leaves an error of about 2 meV per atom in an insulator, and up to 20 in a metal. Where both functionals give a crystal no moments and a gap of over 0.15 eV, and r²SCAN shows that the coarser mesh displaces its structure, that is corrected in the same way."}, "structure": {"cell": {"a": 8.915, "b": 5.536, "c": 4.888}, "sites": [["Si", "8b", 0.1778, 0.1491, 0], ["O", "4a", 0, 0.2018, 0.0444], ["N", "8b", 0.2218, 0.1228, 0.6575]], "relaxed_in": "B3LYP", "starting_structure": "a measured one from the Crystallography Open Database", "before_relaxation": {"space_group": "Cmc2_1", "cell": {"a": 8.872, "b": 5.492, "c": 4.849}, "sites": [["Si", "8b", 0.1768, 0.1511, 0], ["O", "4a", 0, 0.2127, 0.0515], ["N", "8b", 0.219, 0.1229, 0.6548]]}}, "values": {"volume_Å3_per_atom": 12.06, "density_g_per_cm3": 2.76, "formation_energy_eV_per_atom": -1.736, "band_gap_eV": 6.82, "least_direct_gap_eV": 6.82, "magnetic_order": "none"}, "measured": ["Measured at an unlisted temperature: a = 8.872 Å, b = 5.492 Å and c = 4.849 Å (Sjöberg et al., Acta Crystallographica C, 1991; COD 2000185). The relaxed volume is 2.1% larger. In the measured cell, the relaxed fractional coordinates put every atom within 0.07 Å of its measured place."], "notes_on_the_results": {"notes": ["Relaxed Si₂ON₂: space group Cmc2_1, 10 atoms in the primitive cell, 12.06 Å³ per atom, 2.76 g/cm³", "Neighbours: Si has 1 O at 1.63 Å and 3 N (2 at 1.73 and 1 at 1.74 Å) [SiON₃ tetrahedron]. O has 2 Si at 1.63 Å (154° apart). N has 3 Si (2 at 1.73 and 1 at 1.74 Å). The shortest Si–Si distance is 2.95 Å.", "Formation energy: −1.736 eV per atom, from Si (space group Fd-3m), O₂ molecules and N₂ molecules.", "Magnetism: no moments.", "r²SCAN had relaxed the crystal to 11.87 Å³ per atom.", "Band gap (B3LYP): 6.82 eV, direct, at Γ. On this structure r²SCAN's gap is 5.46 eV, and direct."]}, "run_times": {"this_calculation": ["r²SCAN single point, 4 runs (10 atoms): from 3 s (36 k-points) to 7 s (72 k-points, spin-polarised) on 4 vCPUs, summing to 21 s.", "r²SCAN relaxation (10 atoms, 72 k-points, 6 steps): 13 s on 4 vCPUs (Intel Xeon Platinum 8259CL).", "B3LYP relaxation (10 atoms, 36 k-points, 5 steps): 9 s on 16 vCPUs (AMD EPYC).", "r²SCAN single point with band energies, 2 runs (10 atoms, 72 k-points): 4 s (bands at 4 k-points) and 9 s (bands at 100 k-points) on 4 vCPUs.", "B3LYP single point (10 atoms, 60 k-points): 8 s on 16 vCPUs (AMD EPYC).", "Together these used 7.7 vCPU-minutes."]}}